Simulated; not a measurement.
{"formula": "YAsO4", "space_group": "I4_1/amd", "property": "point defect", "of": {"defect": "interstitial H"}, "method": {"name": "r²SCAN supercell at one k-point, searched from several starting structures in PBEsol, corrected for its size, and set against HSE06's band edges", "program": "VASP 6.6.1, with our DFT code for the band edges and the permittivity, and pydefect 0.10.1 for the correction"}, "notes": ["Charges from +1 to −1 were calculated, in a supercell of 48 atoms whose images lie 9.5 Å apart. There, at one mean-value k-point, away from Γ, VASP relaxed ten defect structures with PBEsol, and then, with r²SCAN, the best at each charge that the defect held. A relaxation stops, often at its first step in the second functional, once it is predicted to gain under 4 meV more in the first or 8 meV in the second, and that gain is counted. One that runs out of steps may have up to 50 meV left. The size correction (after Kumagai and Oba) uses a static permittivity of 8.9 to 10.2 by axis.", "Only its likeliest places were calculated, so a lower one may have been missed. Only the nearest neighbours are listed, so longer bonds may be left out. HSE06 often makes so wide a gap too narrow, by a few tenths of an eV or, in the widest, by over 2 eV, so levels may lie further from one edge or both than is given, and one just inside the true gap may be missed. The edges' error also passes into the formation energies of charged states, and of those with a shallow or localised carrier.", "The remaining notes are on the crystal's structure and ground state.", "The gap in r²SCAN is typically 20 to 30% too narrow, by our tests."], "values": {"host_band_gap_eV": 6.11, "stable_charges": [1, -1], "transition_levels": [{"charges": "+1/-1", "above_valence_band_eV": 4.11, "below_conduction_band_eV": 2.01}], "formation_energy_with_fermi_level_at_valence_band_top_eV": {"+1": -2.15, "0": 2.12, "-1": 6.06}, "formation_energy_with_fermi_level_in_mid_gap_eV": 0.9, "growth_for_these_energies": {"favours_the_defect": "most", "chemical_potentials_from_elements_at_0_K_eV": {"H": -0.71}, "in_equilibrium_with": ["H₂ gas at 1000 K and 1 bar"]}, "capture_of_a_carrier": {"charge_before": -1, "captures": "hole", "zero_phonon_line_eV": 3.94, "relaxation_energy_eV": 1.39, "mean_phonon_energy_meV": 56, "huang_rhys_factor": 24.8, "classical_barrier_to_nonradiative_capture_eV": 1.17, "emission_peak_if_radiative_eV": 2.55, "emission_width_at_300_K_eV": 0.74}}, "structure": {"origin_choice": 2, "cell": {"a": 7.067, "c": 6.297}, "sites": [["Y", "4a", 0, 0.75, 0.125], ["As", "4b", 0, 0.25, 0.375], ["O", "16h", 0, 0.0686, 0.2008]], "relaxed_in": "r²SCAN", "starting_structure": "a calculated one from the Materials Project"}, "ground_state": {"method": "r²SCAN", "program": "our DFT code", "energy_above_hull_meV_per_atom": 0, "magnetic_order": "none"}, "notes_on_the_results": {"notes": ["Aligned by the mean electrostatic potential, HSE06's valence-band top lies 0.83 eV below r²SCAN's, and its conduction-band bottom 0.43 eV above r²SCAN's, whose gap is 4.85 eV with the supercell's settings. Unless it is said below, a deep level stays put while those edges move, so its depth changes by that edge's shift.", "The level (+1/−1) takes more than one electron at once (negative U), and there the charge 0 lies 0.17 eV higher.", "At a charge of +1, it has 1 O at 1.04 Å. At a charge of −1, it has 1 O at 0.98 Å, and one O atom has moved 0.9 Å towards it.", "At a charge of −1 the defect can capture a hole from the valence-band top, which frees 3.94 eV. The atoms then move, by 2.9 amu^½ Å in mass-weighted distance, and give 1.39 eV to phonons, so the emission peaks at 2.55 eV. Of that relaxation, 0.40 eV is the correction for the cell's size, mostly for the ions' polarisation beyond it. The motion and its forces are only those within the cell. By the forces that set off that motion, the phonons' mean energy is 56 meV, and so the Huang–Rhys factor is 25. That makes the band 0.66 eV wide at half its height in the cold, and 0.74 eV at 300 K. The two states' parabolas cross 1.2 eV up, which is the classical barrier to capture without light. Any error in HSE06's gap passes into these energies. This capture is at the level (0/−1), 3.94 eV above the valence-band top and 2.17 eV below the conduction-band bottom. That isn't among the levels above, since the state at a charge of 0 misses being stable by 0.17 eV where it comes nearest. In that state, with one unpaired electron and 80% of the atoms' spin on one As and two O, it has 1 O at 1.00 Å. Stiff modes rule the phonons' mean energy, so the Huang–Rhys factor is a lower bound. The hole is taken from its band's edge, though by this method it first traps itself in this crystal, by 0.55 eV, which would lower the zero-phonon line by as much. In our tests in GaN, this method's emission peaks were 0.15 to 0.9 eV too low.", "In r²SCAN the lowest state at a charge of −1 came from the proton's own structure, and lies 0.72 eV below the best from the other starting structures. From +1 to that state the H stays bonded to O, and one As–O bond lengthens from 1.79 to 2.37 Å.", "H is bonded at −1 as it is at +1, so it isn't a hydride there, and the two electrons are on the host.", "H₂ is taken as no richer than at 1000 K and 1 bar, and all else is at 0 K. Steam and hydrogen's other gaseous compounds are counted only as solids at 0 K, so in a crystal that hydrogen reduces easily the true formation energy is higher. With the Fermi level less than 2.15 eV above the valence-band top, or less than 0.05 eV below the conduction-band bottom, its energy is below zero, so it would form until it had pushed the Fermi level back."], "on_the_method": {"known_error": "This sort of defect wasn't checked systematically, but donors' levels deeper than 0.1 eV were 0.4 eV from measured ones on average, and anion vacancies' 0.6 eV; formation energies were 0.5 eV off for Schottky and Frenkel pairs, nearly all in halides, and a like calculation of neutral oxygen vacancies was 0.8 eV off."}}, "run_times": {"this_property": ["Our DFT code, r²SCAN single point (12 atoms, 4×4×4 k-mesh): 3 s on 4 vCPUs (Intel Xeon 6975P-C).", "Our DFT code, HSE06 single point with band energies (12 atoms, 32 k-points, bands at 2 k-points): 23 s on 16 vCPUs (AMD EPYC).", "Our DFT code, r²SCAN single point with band energies (12 atoms, 5×5×5 k-mesh, bands at 4 k-points): 7 s on 4 vCPUs (AMD EPYC).", "Our DFT code, r²SCAN DFPT Γ-point phonons, permittivity and Born charges with their ground state (12 atoms, 4×4×4 k-mesh, further k-points of its own for the field's response): 17 s on 16 vCPUs (AMD EPYC).", "pydefect, finite-size charge corrections, 12 runs: 2 to 3 s each on 4 vCPUs (AMD EPYC), summing to 29 s.", "Its runs, timed or not, include those on the perfect crystal, and any on an element, but not those behind its hull of competing phases."]}}